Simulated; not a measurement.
{"formula": "CoPd2Al2", "space_group": "Cmmm", "property": "relaxed structure and formation energy", "method": {"name": "r²SCAN", "program": "dft", "known_error": "On magnetic metals in our tests, it missed measured formation enthalpies by 0.08 eV per atom and volumes by 2% on average. Its competing phases and elements may have used any of our builds. Put on one zero, their energies agreed within 0.13 meV per atom in nine of ten, but about one magnetic run in fifty ended in another state."}, "notes": ["A learned potential took the relaxation's first steps, and DFT finished it. No distortion of lower symmetry was looked for, except any that an order of spins or orbitals brings, so the crystal may be unstable against one.", "The hull is built from a list of measured and predicted phases of these elements, in the same method. Most of those were relaxed by a learned potential and then loosely by DFT, which in a few left the potential's cell as it was.", "In our tests the cohesive energies of 22 transition metals missed by 0.4 eV per atom on average, and a compound carries its elements' errors in proportion.", "The states at the Fermi level are averaged over about 0.1 eV.", "The formation energy is relative to ferromagnetic fcc Co (lower in r²SCAN than its usual form), fcc Pd (ferromagnetic in r²SCAN, unlike the real metal; the moments lower that metal by about 10 meV per Pd atom) and fcc Al.", "Our list of phases has no other structure of this formula, so none was compared.", "r²SCAN puts the magnetic metals Cr, Fe and Co too low in energy beside many of their compounds, so one that has been made can seem unstable, most of all where that element is among its competing phases. In our tests, the formation energies of CoSb, Co₂P, Zr₂Co, HfCo₂, FeGe, FeSi and Cr₃Si lay about 0.1 to 0.2 eV per atom above measured ones, but those of Pt's alloys with Cr or Fe (CrPt₃, FePt, FePt₃ and Fe₃Pt) lay about as far below.", "r²SCAN can give a metal moments that are too large, or that the real one lacks, and can choose the wrong order."], "structure": {"cell": {"a": 2.888, "b": 16.483, "c": 2.853}, "sites": [["Co", "2a", 0, 0, 0], ["Pd", "4i", 0, 0.178, 0], ["Al", "4j", 0, 0.4145, 0.5]], "relaxed_in": "r²SCAN", "before_relaxation": {"source": "a calculated one from the Alexandria database", "space_group": "Cmmm", "cell": {"a": 2.876, "b": 16.721, "c": 2.885}, "sites": [["Co", "2a", 0, 0, 0], ["Pd", "4i", 0, 0.1781, 0], ["Al", "4j", 0, 0.4143, 0.5]]}}, "values": {"formation_energy_eV_per_atom": -0.626, "energy_above_hull_meV_per_atom": 115, "cohesive_energy_eV_per_atom": 4.65, "band_gap_eV": 0.0, "states_at_fermi_level_per_eV_per_atom": 0.26, "unenhanced_sommerfeld_coefficient_mJ_per_K2_per_mol_of_atoms": 0.61, "density_g_per_cm3": 7.96, "volume_Å3_per_atom": 13.58, "magnetic_order": "antiferromagnetic", "kind_of_order_is_decided_in_this_method": true, "net_moment_μB_per_formula_unit": 0.0, "dimensions_of_bonding": 3, "is_polar": false, "nearest_neighbours_Å": {"Co–Al": 2.47, "Pd–Al": 2.54}, "neighbours": {"Co": "8 Al at 2.47 Å, 4 Co (2 at 2.85 and 2 at 2.89 Å) and 2 Pd at 2.93 Å", "Pd": "4 Al at 2.54 Å, 6 Pd (2 at 2.78, 2 at 2.85 and 2 at 2.89 Å) and 1 Co at 2.93 Å", "Al": "4 Co at 2.47 Å, 4 Pd at 2.54 Å and 5 Al (1 at 2.82, 2 at 2.85 and 2 at 2.89 Å)"}, "lowest_mixture_of_other_formulas": [{"formula": "PdAl", "space_group": "P2_13", "share_of_atoms": 0.8, "formation_energy_eV_per_atom": -0.926, "structure_is_from": "the Materials Project"}, {"formula": "Co", "share_of_atoms": 0.2}], "energy_above_that_mixture_meV_per_atom": 115}, "notes_on_the_results": {"notes": ["Its electrons could fill whole bands, but these overlap the next by at least 1.63 eV."]}, "run_times": {"relaxation_and_ground_state": ["The learned potential PET-OMat, first guess at the structure, which DFT may not use (5 atoms): 10 s on 4 vCPUs (AMD EPYC).", "r²SCAN single point, 19 runs: from 9 s (5 atoms, 560 k-points, light settings) to 46 s (5 atoms, 1,440 k-points, spin-polarised) on 4 vCPUs, summing to 6.5 min.", "r²SCAN single point, 4 runs (10 atoms, spin-polarised): from 9 s (264 k-points, light settings) to 24 s (800 k-points) on 16 vCPUs (Intel Xeon), summing to 65 s.", "r²SCAN relaxation, 13 runs (spin-polarised): from 8 s (5 atoms, 640 k-points, 6 steps) to 59 s (5 atoms, 1,440 k-points, 5 steps) on 16 vCPUs, summing to 5.6 min.", "r²SCAN single point with band energies (10 atoms, 800 k-points, bands at 286 k-points, spin-polarised): 46 s on 16 vCPUs (Intel Xeon).", "Together these used 2.4 vCPU-hours."]}}